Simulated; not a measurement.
{"formula": "Y5Rh4Pd", "space_group": "P4/mmm", "property": "Bader charges", "method": {"name": "r²SCAN, with Bader's analysis of the density", "program": "our DFT code", "known_error": "In our tests on over 100 crystals, our DFT code's and VASP's mean charges of an element differed by 0.01 e in the median, and by about 0.3 e at most, in perchlorates, where our DFT code's match a calculation with all the electrons."}, "notes": ["A Bader charge is not an oxidation state: in a salt it's usually smaller, and in an alloy it also counts how the atoms share the space.", "Our own script averages the atoms' charges, and gives any maximum of the density on a bond between two like atoms of a non-metal or metalloid to those atoms.", "Electrons between the atoms, as in an electride, count as an atom's unless the density has a maximum there."], "values": {"mean_charges_e": {"Y": 1.62, "Rh": -1.65, "Pd": -1.5}, "mean_basin_volumes_Å3": {"Y": 14.7, "Rh": 25.7, "Pd": 26.0}}, "structure": {"cell": {"a": 3.407, "c": 17.424}, "sites": [["Y", "1a", 0, 0, 0], ["Y", "2g", 0, 0, 0.1981], ["Y", "2g", 0, 0, 0.3957], ["Rh", "2h", 0.5, 0.5, 0.0992], ["Rh", "2h", 0.5, 0.5, 0.2982], ["Pd", "1d", 0.5, 0.5, 0.5]], "relaxed_in": "r²SCAN", "starting_structure": "a calculated one from the Alexandria database"}, "ground_state": {"method": "r²SCAN", "program": "our DFT code", "energy_above_hull_meV_per_atom": 7, "magnetic_order": "none"}, "run_times": {"this_property": ["Our DFT code, r²SCAN single point with Bader charges (10 atoms, 400 k-points): 26 s on 4 vCPUs (AMD EPYC)."]}}